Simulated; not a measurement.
{"formula": "CaMnOS", "space_group": "Pnma", "property": "effective masses", "method": {"name": "r²SCAN without spin–orbit coupling or phonons, as the bare bands' conductivity masses, averaged over each edge's carriers at 300 K", "program": "The DFT code and BoltzTraP2 26.3.1", "known_error": "We have no test on magnets or on bands as narrow as its holes', whose masses depend strongly on the functional, and whose real carriers often hop as small polarons."}, "notes": ["A carrier's mass is the harmonic mean over directions.", "The distance to the next band is the least at one k-point, among the states within 0.1 eV of the edge.", "The masses are averaged over magnetic domains.", "The moments are held in their order, which a real crystal may have lost at 300 K. Another order, even of nearly the same energy, can halve or double a heavy mass.", "The remaining notes are on the crystal's structure and ground state.", "r²SCAN can choose the wrong magnetic order, or give one to a crystal that really has none."], "caution": "Some of these results are doubtful; see the notes after them.", "structure": {"cell": {"a": 5.754, "b": 3.765, "c": 13.37}, "sites": [["Ca", "4c", 0.2503, 0.25, 0.0856], ["Mn", "4c", 0.3421, 0.25, 0.8091], ["O", "4c", 0.1879, 0.25, 0.679], ["S", "4c", 0.257, 0.25, 0.4174]], "relaxed_in": "r²SCAN", "starting_structure": "a calculated one from the Open Quantum Materials Database"}, "values": {"electron_mass_mₑ": 1.5, "electron_masses_by_direction_mₑ": {"along b": 1.2, "along a": 1.5, "along c": 2.1}, "electron_density_of_states_mass_mₑ": 1.8, "effective_density_of_conduction_states_at_300_K_per_cm3": 5.9e+19, "distance_to_the_next_conduction_band_of_its_spin_eV": 0.0, "hole_mass_mₑ": 3.5, "hole_masses_by_direction_mₑ": {"along a": 1.5, "along b": 8.4, "along c": 20}, "hole_density_of_states_mass_mₑ": 7.4, "effective_density_of_valence_states_at_300_K_per_cm3": 5.1e+20, "distance_to_the_next_valence_band_of_its_spin_eV": 0.0}, "ground_state": {"method": "r²SCAN", "program": "dft", "energy_above_hull_meV_per_atom": 0, "magnetic_order": "antiferromagnetic"}, "notes_on_the_results": {"notes": ["HSE06 puts a band edge in another valley, so the masses may differ from these.", "The magnetic cell is twice as large as the crystal's primitive cell. That folds the bands, so the next band can be the same one, brought from another wavevector.", "The remaining notes are on the crystal's structure and ground state.", "Without a U, the gap in r²SCAN of a compound with moments on an open d shell can be several times too narrow."]}, "run_times": {"this_property": ["r²SCAN single point with band energies, 9 runs (32 atoms, 80 k-points, spin-polarised): from 30 s (bands at 1 k-point) to 1.9 min (bands at 270 k-points) on 16 vCPUs (AMD EPYC), summing to 12 min.", "BoltzTraP2, band interpolation and Boltzmann transport (32 atoms, 42 bands, 552 irreducible k-points): 45 s on 4 vCPUs (AMD EPYC).", "Together these used 3.2 vCPU-hours."]}}